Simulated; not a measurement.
{"subject": "Diffusion of one Mo adatom on two layers of pseudomorphic Cu on Ru(0001)", "series": ["Adatoms on two layers of pseudomorphic Cu on Ru(0001), in which the adatom changes", "Mo adatoms on Ru(0001), with a pseudomorphic cap beneath them, in which the cap changes"], "substrate": "The cell has Cu₃₂Ru₄₈ and one adatom, in 10.79 × 10.79 Å at 60°, and is 24.0 Å high. It was cut from the hcp crystal (a = 2.697 Å in r²SCAN+rVV10, and r²SCAN+rVV10's c/a of 1.577), with close-packed rows along x, and its lowest 32 atoms are held. The added element's arrangement is a chosen model, begun on the sites that continue the metal's own stacking, and wasn't compared with others, such as mixed, clustered or misfitted ones. The clean slab was relaxed in each semilocal method, also from one random shake, which found nothing lower by over 0.02 eV. No other reconstruction was tried, whatever the real face does.", "method": {"r²SCAN+rVV10": "Plane-wave PAW in the DFT code, with a cutoff of 450 eV (the middle of a smooth one), 3 × 3 k-points centred on Γ, Gaussian smearing of 0.15 eV extrapolated to zero, and a dipole correction. Spin is collinear, with a free moment. Each site and saddle is converged to 0.03 eV/Å on DFT's own forces, and each saddle's DFT curvature along its path is negative or nearly zero, unless a doubt says otherwise. Forces had an SCF tolerance of 1e-6 eV an atom, which is looser than the default. Each energy had the default, and the program's search for lower electronic states.", "PBEsol": "Converged in the same way at its own lattice constant (-0.2%), with a cutoff of 420 eV. r²SCAN+rVV10's points didn't give its barriers, so it had a search of its own, from those paths.", "RPBE": "Converged in the same way at its own lattice constant (+1.4%), with a cutoff of 420 eV. r²SCAN+rVV10's points didn't give its barriers, so it had a search of its own, from those paths.", "search": "The learned potential PET-MAD-S v1.6.0 and then PET-OMat-S v1.0.0, corrected to this case's 35 r²SCAN+rVV10 points, proposed the structures. From 6 unlike places it found 3 sites and traced 2 paths between sites, and 6 exchanges with one surface atom, of which DFT followed the lowest if it came within about 0.6 eV of the hops. Every energy here is DFT's, but which sites a saddle joins, and the stability of each point in other directions, rest on that corrected potential.", "left_out": "The energies have no zero-point or thermal part, and no spin–orbit coupling. The cell is neutral, and the surface has no defects but those named."}, "known_errors": ["No measurement on a strained, capped, alloyed or partly covered metal was compared. Against 87 measured barriers on flat faces, mostly of metals, r²SCAN+rVV10's median error is 26% (0.08 eV), more often too high than too low, which misses our mark of 20%. Between cases that share an adatom or a substrate and differ by over 0.1 eV, it has the right order in 169 of 186 pairs, with a mean error of 47% of the mean difference. The measurements have errors too, and those of different laboratories sometimes differ severalfold. On the 67 that all three have, the median errors are 25% in r²SCAN+rVV10, 26% in PBEsol and 19% in RPBE.", "Against 26 measured adsorption energies of metal atoms, nearly all on metals, r²SCAN+rVV10's median error is 26% (0.53 eV; always guessing the measured median gives 15%), and it binds too strongly in 21. That misses our mark of 10%.", "A harder search from other starts, begun on another potential, was made for 24 random cases of this sort. It changed none of 31 barriers by over 0.03 eV, and 2 more had a value in only one of the searches. Rearranged structures are only met by chance, and it met one over 0.1 eV below the usual search's lowest in 1 of those cases. In one its lowest site was 1.6 eV (20%) higher.", "In 15 random cases on flat metals, two more layers with a finer k-mesh and more vacuum changed barriers by a mean of 0.01 eV (2% of their mean size) and at most 0.03 eV, and adsorption energies by a mean of 0.04 eV (1% or less of their mean size) and at most 0.14 eV. In 1 case the larger cell gave no barrier. In one more the two cells' lowest sites were unlike structures, 2.8 eV apart.", "In 11 random cases on flat metals, a wider cell changed barriers by a mean of 0.01 eV (3% of their mean size) and at most 0.07 eV, and adsorption energies by a mean of 0.04 eV (1% of their mean size) and at most 0.11 eV. In one more the two cells' lowest sites were unlike structures, 1.1 eV apart."], "meanings": "An adsorption energy is from the clean slab and the free atom, and is negative where the atom binds. A barrier for hopping is the highest saddle on the lowest route that was found from the adatom's lowest site to a copy of it, less that site's energy. A structure counts as rearranged, and not as a site, if an atom of the slab has left its place, or if the adatom lies over 2 Å below where it would touch the slab from above (by covalent radii). In an exchange the adatom takes a surface atom's place, and that atom becomes the adatom. Its barrier also counts from the lowest site.", "doubts": ["Some of these results are doubtful; see the notes after them."], "energies_eV": {"barrier for hopping, in the easiest direction": {"r²SCAN+rVV10": 0.013, "PBEsol": 0.258, "RPBE": 0.006}, "barrier for exchange with a surface atom": {"r²SCAN+rVV10": 0.448, "PBEsol": 0.246}, "adsorption energy": {"r²SCAN+rVV10": -2.438, "PBEsol": -3.084, "RPBE": -1.937}, "adsorption energy in the rearranged structure": {"r²SCAN+rVV10": -3.299}}, "not_found": ["RPBE has no barrier for exchange with a surface atom, as it didn't converge on a saddle at the top of the path."], "agreement_between_methods": ["The barrier for hopping spans 0.252 eV among these 3 methods, or 273% of their mean size.", "The adsorption energy spans 1.147 eV among these 3 methods, or 46% of their mean size.", "Of the easiest hop and exchange, the easiest hop is lower in r²SCAN+rVV10, while the two lie within 0.02 eV in PBEsol.", "They agree on the sign of each energy that more than one of them gives."], "rates_per_second": {"about": "At 25, 100, 250 and 400 °C, for crossing one copy of that saddle from the site that its barrier counts from, by transition-state theory with no tunnelling or recrossing. Every method takes r²SCAN+rVV10's prefactors, which treat the adatom alone, on a held slab, as a quantum harmonic oscillator. The prefactors haven't been checked against measurements, and an error of 0.1 eV in a barrier changes a rate 49-fold at 25 °C and 5.6-fold at 400 °C.", "hopping, in the easiest direction": {"prefactor": "3.9e12, 3.9e12, 3.8e12, 3.8e12 (from vibrations of 3.2, 3.4 and 3.4 THz at the site, and 2.6 and 3.8 THz across the saddle)", "note": "The barrier is under 3 kT from 25 °C in r²SCAN+rVV10 and RPBE. The motion is then no longer by separate hops, and the rate is only a scale.", "r²SCAN+rVV10": "2.3e12, 2.6e12, 2.9e12, 3.1e12", "PBEsol": "1.7e8, 1.3e9, 1.3e10, 4.5e10", "RPBE": "3.1e12, 3.2e12, 3.4e12, 3.5e12", "fastest_over_slowest": "1.8e4, 2.5e3, 2.7e2, 77"}, "exchange with a surface atom": {"prefactor": "3.9e12, 3.9e12, 3.8e12, 3.8e12 (assumed to be that for hopping in the easiest direction, so these rates may be tenfold off or more)", "r²SCAN+rVV10": "1.0e5, 3.4e6, 1.9e8, 1.7e9", "PBEsol": "2.7e8, 1.8e9, 1.6e10, 5.5e10", "fastest_over_slowest": "2.6e3, 5.3e2, 88, 33"}}, "routes_in_r²SCAN+rVV10": {"barrier for hopping, in the easiest direction": "Routes of this height span the whole plane. On the corrected potential one of them has 4 moves, of 0.5, 1.3, 1.3 and 0.5 Å, and advances by (1.3, -2.3) Å.", "barrier for exchange with a surface atom": "On the corrected potential the Cu atom that is pushed out ends 3.5 Å from where the adatom was."}, "sites_and_saddles_in_r²SCAN+rVV10": {"lowest site": {"place": "an hcp hollow (above an atom of the second layer)", "nearest_neighbours_A": "3 Cu at 2.46", "height_over_the_clean_slab's_outermost_atom_A": 1.35, "most_displaced_atom_of_the_slab": "Cu, by 0.48 Å", "adatom's_Bader_charge_e": 0.42, "adatom's_Hirshfeld_moment_muB": 3.6, "cell's_moment_muB": 4.52, "change_in_the_work_function_eV": -0.25, "atoms_around_the_adatom_A": "Mo 0.00 0.00 0.00; Cu -1.76 1.02 -1.39; Cu 0.00 -2.03 -1.39; Cu 1.76 1.02 -1.39; Cu 0.00 0.00 -3.08; Cu -2.56 -1.48 -1.30; Cu 0.00 2.96 -1.30; Cu 2.57 -1.48 -1.30"}, "saddle of the hop": {"energy_over_the_lowest_site_eV": 0.013, "place": "0.4 Å from a bridge", "nearest_neighbours_A": "2 Cu at 2.53, 1 Cu at 2.71", "height_over_the_clean_slab's_outermost_atom_A": 1.94, "most_displaced_atom_of_the_slab": "Cu, by 0.19 Å", "adatom's_Bader_charge_e": 0.33, "adatom's_Hirshfeld_moment_muB": 4.21, "cell's_moment_muB": 4.96, "change_in_the_work_function_eV": -0.48, "adatom's_rough_share_of_the_motion_along_the_path": 0.82, "atoms_around_the_adatom_A": "Mo 0.00 0.00 0.00; Cu -0.45 1.51 -1.98; Cu 1.08 -1.14 -1.98; Cu -1.68 -0.97 -1.89; Cu 2.20 1.27 -1.86; Cu -3.05 1.33 -1.90; Cu -0.37 -3.31 -1.91; Cu 0.95 0.55 -3.85"}, "saddle of the exchange": {"energy_over_the_lowest_site_eV": 0.448, "nearest_neighbours_A": "1 Cu at 2.38, 1 Cu at 2.44, 1 Cu at 2.53, 1 Cu at 2.67", "height_over_the_clean_slab's_outermost_atom_A": 0.73, "most_displaced_atom_of_the_slab": "Cu, by 1.40 Å, with its neighbours 1 Cu at 2.22, 1 Cu at 2.30, 1 Cu at 2.32, 1 Mo at 2.38, 1 Cu at 2.51, 1 Cu at 2.55 Å", "adatom's_Bader_charge_e": 0.46, "adatom's_Hirshfeld_moment_muB": 3.16, "cell's_moment_muB": 4.3, "change_in_the_work_function_eV": -0.03, "adatom's_rough_share_of_the_motion_along_the_path": 0.24, "atoms_around_the_adatom_A": "Mo 0.00 0.00 0.00; Cu 0.50 -2.19 -0.78; Cu -1.68 1.60 -0.78; Cu 1.75 1.67 -0.72; Cu 0.15 0.75 -2.56; Cu -2.68 -0.80 -0.66; Cu 2.73 -0.78 -0.68; Cu -1.17 -1.56 -2.55; Cu 1.56 -1.56 -2.72; Cu -1.60 -3.19 -0.66; Cu -2.65 0.66 -2.69; Cu 0.38 3.82 -0.69; Cu 2.84 0.70 -2.67; Cu -1.10 3.02 -2.69"}, "end of the exchange": {"nearest_neighbours_A": "1 Cu at 2.61, 2 Cu at 2.68, 1 Cu at 2.72, 2 Cu at 2.76, 2 Cu at 2.77, 2 Cu at 2.81", "height_over_the_clean_slab's_outermost_atom_A": 0.26, "most_displaced_atom_of_the_slab": "Cu, by 2.98 Å, with its neighbours 1 Cu at 2.31, 1 Cu at 2.32, 1 Cu at 2.64, 1 Mo at 2.72 Å", "place": "in the place of the atom that it pushed out", "adatom's_Bader_charge_e": 0.5, "adatom's_Hirshfeld_moment_muB": 2.8, "cell's_moment_muB": 3.61, "change_in_the_work_function_eV": -0.08, "atoms_around_the_adatom_A": "Mo 0.00 0.00 0.00; Cu 1.27 -0.73 -2.16; Cu -0.10 1.60 -2.15; Cu -1.43 -0.71 -2.16; Cu 2.00 -1.16 1.43; Cu 1.15 -2.50 -0.25; Cu 2.74 0.26 -0.25; Cu -1.50 -2.31 -0.23; Cu 1.25 2.46 -0.23; Cu -2.80 0.06 -0.23; Cu -1.45 2.40 -0.24; Cu -0.16 -3.06 -2.19; Cu 2.57 1.67 -2.19; Cu -2.80 1.62 -2.16"}}, "in_the_other_searches": {"PBEsol": {"lowest site": {"place": "an hcp hollow (above an atom of the second layer)", "nearest_neighbours_A": "3 Cu at 2.37, 1 Cu at 2.71", "size_of_the_adatom's_moment_muB": 2.29}, "saddle of the easiest hop": {"place": "an fcc hollow (above no atom of the second layer)", "nearest_neighbours_A": "2 Cu at 2.47, 1 Cu at 2.50", "size_of_the_adatom's_moment_muB": 3.61}}, "RPBE": {"lowest site": {"place": "a bridge", "nearest_neighbours_A": "1 Cu at 2.54, 1 Cu at 2.55, 1 Cu at 2.90, 1 Cu at 2.91", "size_of_the_adatom's_moment_muB": 4.04}, "saddle of the easiest hop": {"place": "0.3 Å from an hcp hollow (above an atom of the second layer)", "nearest_neighbours_A": "2 Cu at 2.57, 1 Cu at 2.70", "size_of_the_adatom's_moment_muB": 4.07}}}, "clean_surface": {"work_function_eV": {"r²SCAN+rVV10": 4.55, "PBEsol": 4.61, "RPBE": 4.32}, "top_layer's_d_band_centre_from_the_Fermi_level_eV": {"r²SCAN+rVV10": {"Cu": -2.33}}}, "free_atom": {"moment_muB": {"r²SCAN+rVV10": 6.0, "PBEsol": 6.0, "RPBE": 6.0}}, "notes_on_the_results": {"doubts": ["r²SCAN+rVV10 converged on a lower minimum than the one given, which the search's last paths don't include, so it may have missed a lower site.", "The search met a structure in which the atom has gone beneath the surface, or displaced or reacted with its atoms, and which is 0.86 eV lower in r²SCAN+rVV10, 1.20 eV lower in PBEsol and 1.10 eV lower in RPBE. So any barriers are those of a metastable adatom. In r²SCAN+rVV10 that structure is the exchange's end.", "The separate search in PBEsol gave a lower barrier for exchange with a surface atom. Its saddle isn't quite r²SCAN+rVV10's, so the difference may be a missed path's, and not the functional's.", "The methods give the adatom unlike spins at its lowest site, with 3.6 μB in r²SCAN+rVV10, 2.3 μB in PBEsol and 4.0 μB in RPBE."]}, "run_times": ["r²SCAN+rVV10 relaxation of a bulk metal in the DFT code (2 atoms): 12 s on 8 vCPUs (AMD EPYC).", "r²SCAN+rVV10 relaxation of a clean slab (80 atoms): 425 s on 16 vCPUs (AMD EPYC).", "search for sites and paths on the learned potential PET-MAD-S v1.6.0 (81 atoms): 289 s on 8 vCPUs (AMD EPYC).", "r²SCAN+rVV10 single points that steer the search in the DFT code, 8 runs (81 atoms): 167 to 814 s each on 16 vCPUs (AMD EPYC, AMD EPYC 9755, Intel Xeon).", "search for sites and paths on the learned potential PET-OMat-S v1.0.0, corrected to the DFT points so far, 13 runs (81 atoms): 165 to 443 s each on 8 vCPUs (AMD EPYC, Intel Xeon).", "r²SCAN+rVV10 points that settle a minimum, and its search for lower states, in the DFT code, 5 runs (81 atoms): 512 to 854 s each on 16 vCPUs (AMD EPYC, Intel Xeon).", "r²SCAN+rVV10 points that settle a saddle, and its search for lower states, in the DFT code, 4 runs (81 atoms): 737 to 1,631 s each on 16 vCPUs (AMD EPYC, Intel Xeon).", "r²SCAN+rVV10 single point of a clean slab, with the search for lower states, in the DFT code (80 atoms): 428 s on 16 vCPUs (AMD EPYC).", "r²SCAN+rVV10 states of a free atom in the DFT code (1 atoms): 25 s on 8 vCPUs (AMD EPYC).", "r²SCAN+rVV10 single points for the adatom's vibrations in the DFT code, 2 runs (81 atoms): 548 to 1,136 s each on 16 vCPUs (AMD EPYC, Intel Xeon 6975P-C).", "PBEsol relaxation of a bulk metal in the DFT code (2 atoms): 8 s on 8 vCPUs (AMD EPYC).", "PBEsol relaxation of a clean slab, 2 runs (80 atoms): 28 to 261 s each on 16 vCPUs (AMD EPYC).", "PBEsol single point of a clean slab, with the search for lower states, in the DFT code (80 atoms): 261 s on 16 vCPUs (AMD EPYC).", "PBEsol states of a free atom in the DFT code (1 atoms): 10 s on 8 vCPUs (AMD EPYC).", "PBEsol points that settle a minimum, and its search for lower states, in the DFT code, 4 runs (81 atoms): 580 to 986 s each on 16 vCPUs (AMD EPYC, Intel Xeon 6975P-C, Intel Xeon Platinum 8488C).", "PBEsol points that settle a saddle, and its search for lower states, in the DFT code, 4 runs (81 atoms): 357 to 1,143 s each on 16 vCPUs (AMD EPYC, Intel Xeon, Intel Xeon 6975P-C).", "PBEsol single points that steer the search in the DFT code, 3 runs (81 atoms): 134 to 502 s each on 16 vCPUs (AMD EPYC, Intel Xeon, Intel Xeon 6975P-C).", "RPBE relaxation of a bulk metal in the DFT code (2 atoms): 8 s on 8 vCPUs (AMD EPYC).", "RPBE relaxation of a clean slab, 2 runs (80 atoms): 28 to 328 s each on 16 vCPUs (AMD EPYC).", "RPBE single point of a clean slab, with the search for lower states, in the DFT code (80 atoms): 250 s on 16 vCPUs (AMD EPYC).", "RPBE states of a free atom in the DFT code (1 atoms): 9 s on 8 vCPUs (AMD EPYC).", "RPBE points that settle a minimum, and its search for lower states, in the DFT code, 6 runs (81 atoms): 308 to 1,254 s each on 16 vCPUs (AMD EPYC, AMD EPYC 9755, Intel Xeon).", "RPBE points that settle a saddle, and its search for lower states, in the DFT code, 7 runs (81 atoms): 370 to 2,413 s each on 16 vCPUs (AMD EPYC, AMD EPYC 9755, Intel Xeon).", "RPBE single points that steer the search in the DFT code, 3 runs (81 atoms): 241 to 358 s each on 16 vCPUs (AMD EPYC, Intel Xeon, Intel Xeon 6975P-C)."]}